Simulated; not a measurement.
{"formula": "GaP", "space_group": "F-43m", "property": "the electronic and static permittivities, Born charges and optical vibrations at Γ", "method": {"name": "the dielectric response, starting from the crystal as relaxed in HSE06", "program": "our DFT code", "run_in": "HSE06", "as_run": ["Our DFT code calculated the response to a field and the vibrations at Γ by perturbation theory in HSE06, for the relaxed crystal."], "by_quantity": ["birefringence: HSE06, of the electrons alone, at long wavelengths; in size", "refractive index: HSE06, of the electrons alone, at long wavelengths"], "in_general": "Perturbation theory gives the electronic permittivity and, except in most magnets, the Born charges. Where it can't take the ground state's functional, another stands in. Harmonic vibrations give the ions' part. Against measurements, r²SCAN's electronic permittivity was typically 5% off (HSE06's 2%), at worst 31% high or 66% low, and the top frequency 3%. Across 120 crystals, r²SCAN's static permittivity was typically 4% off below 20, and 21% above. Our DFT code gives the electrons' response and force constants. A repeat uses VASP. Our own scripts take slopes where runs give only forces or Berry phases, impose symmetry and sum rules, find the modes, and apply Gonze and Lee's formulas."}, "notes": ["Our DFT code calculated the response to a field and the vibrations at Γ by perturbation theory in HSE06, for the relaxed crystal."], "structure": {"cell": {"a": 5.467}, "sites": [["Ga", "4a", 0, 0, 0], ["P", "4c", 0.25, 0.25, 0.25]], "relaxed_in": "HSE06", "starting_structure": "a measured one from the Crystallography Open Database"}, "values": {"electronic_permittivity": 8.92, "static_permittivity": 11.0, "refractive_index": 2.986, "birefringence": 0, "lowest_optical_vibration_at_Γ_in_cm⁻¹": 362, "highest_vibration_at_Γ_without_the_longitudinal_shift_in_cm⁻¹": 362, "highest_vibration_at_Γ_with_the_longitudinal_shift_in_cm⁻¹": 402}, "notes_on_the_results": {"notes": ["Electronic permittivity ε∞, with the ions held: 8.92. Well below the gap and above the vibrations, the mean gives a refractive index of 2.986.", "Born charges in e, as means over directions: Ga +2.20, P −2.20.", "Static permittivity, with the ions free and the cell held: 11.0. The ions' part comes from the vibration at 362 cm⁻¹, whose kinetic energy is 69% P and 31% Ga.", "Optical vibrations at Γ, without the longitudinal shift, in cm⁻¹: 362* (×3). Those marked * are infrared-active. With the field that a long polar wave brings, the highest frequency in any direction is 402 cm⁻¹."]}, "run_times": {"this_calculation": ["Our DFT code, HSE06 DFPT Γ-point phonons with their ground state (2 atoms, 7×7×7 k-mesh): 28 s on 16 vCPUs (Intel Xeon).", "Our DFT code, HSE06 single point (2 atoms, 5×5×5 k-mesh): 3 s on 16 vCPUs (Intel Xeon).", "Our DFT code, HSE06 DFPT permittivity and Born charges with their ground state (2 atoms, 5×5×5 k-mesh, 6×6×6 k-mesh for the field's response in a reduced basis, 3×3×3 k-mesh for the exact exchange in that response): 23 s on 16 vCPUs (Intel Xeon).", "Together these used 14 vCPU-minutes."]}}